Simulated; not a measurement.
{"formula": "BeCdSi2P4", "space_group": "I-4", "property": "point defect", "of": {"defect": "interstitial H"}, "method": {"name": "HSE06 supercell at one k-point, with the atoms held where r²SCAN left them after a search in PBEsol, and corrected for its size", "program": "VASP 6.6.1, with our DFT code for the band gap and the permittivities, and pydefect 0.10.1 for the correction", "known_error": "Hydrogen's levels were 0.09 eV from measured ones on average in eight semiconductors."}, "notes": ["Charges from +1 to −1 were calculated, in a supercell of 48 atoms whose images lie 10.0 Å apart. There, at one mean-value k-point, away from Γ, VASP relaxed ten defect structures with PBEsol, and then, with r²SCAN, the best at each charge that the defect held. A relaxation stops, often at its first step in the second functional, once it is predicted to gain under 4 meV more in the first or 8 meV in the second, and that gain is counted. One that runs out of steps may have up to 50 meV left. The size correction (after Kumagai and Oba) uses a static permittivity of 11.1 to 11.3 by axis.", "Only its likeliest places were calculated, so a lower one may have been missed. Only the nearest neighbours are listed, so longer bonds may be left out.", "The remaining notes are on the crystal's structure and ground state.", "The gap in r²SCAN is typically 20 to 30% too narrow, by our tests."], "structure": {"cell": {"a": 5.376, "c": 10.466}, "sites": [["Be", "2a", 0, 0, 0], ["Cd", "2c", 0, 0.5, 0.25], ["Si", "2b", 0, 0, 0.5], ["Si", "2d", 0, 0.5, 0.75], ["P", "8g", 0.2257, 0.2668, 0.8856]], "relaxed_in": "r²SCAN", "starting_structure": "a calculated one from the Open Quantum Materials Database"}, "values": {"host_band_gap_eV": 2.06, "stable_charges": [1, -1], "transition_levels": [{"charges": "+1/-1", "above_valence_band_eV": 1.41, "below_conduction_band_eV": 0.65}]}, "ground_state": {"method": "r²SCAN", "program": "our DFT code", "energy_above_hull_meV_per_atom": 48, "magnetic_order": "none"}, "notes_on_the_results": {"notes": ["VASP then ran HSE06 on four of the defect's structures and on the perfect cell, with the atoms held. Those are the states that were stable in r²SCAN or might become so, and the hybrid hasn't tested any other charge. The valence-band top is the perfect cell's highest level, moved by r²SCAN's step from its k-point to the true top, and the gap of 2.1 eV is HSE06's by our DFT code.", "As the Fermi level rises through the gap, the defect's charge goes from +1 to −1. (+1/−1) lies 1.41 eV above the valence-band top and 0.65 eV below the conduction-band bottom. It takes more than one electron at once (negative U), and there the charge 0 lies 0.60 eV higher.", "Counting from the valence-band top, the study from r²SCAN's energies, in the same gap, has (+1/−1) at 1.39 eV.", "At a charge of +1, it has 1 P at 1.40 Å. At a charge of −1, it has 1 Si at 1.55 Å."]}, "run_times": {"this_property": ["Our DFT code, r²SCAN single point (8 atoms, 75 k-points): 6 s on 4 vCPUs (Intel Xeon Platinum 8488C).", "Our DFT code, HSE06 single point with band energies (8 atoms, 75 k-points, bands at 3 k-points): 46 s on 16 vCPUs (AMD EPYC).", "Our DFT code, r²SCAN single point with band energies (8 atoms, 128 k-points, bands at 4 k-points): 6 s on 4 vCPUs (AMD EPYC).", "Our DFT code, r²SCAN DFPT Γ-point phonons, permittivity and Born charges with their ground state (8 atoms, 5×5×5 k-mesh, further k-points of its own for the field's response): 25 s on 16 vCPUs (AMD EPYC).", "pydefect, finite-size charge corrections, 16 runs: 2 to 3 s each on 4 vCPUs (AMD EPYC), summing to 42 s.", "Its runs, timed or not, include those on the perfect crystal, and the semilocal search for the defect's structures."]}}